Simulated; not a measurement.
{"formula": "CsAgB2Cl8", "space_group": "P-3", "property": "band gap", "method": {"name": "HSE06, without phonons or spin–orbit coupling, but for the values that name the coupling", "program": "dft"}, "values": {"band_gap_eV": 5.69, "gap_type": "indirect", "valence_top_at": "L", "conduction_bottom_at": "Γ", "least_direct_gap_eV": 5.81, "least_direct_gap_at": "M", "band_gap_with_spin_orbit_eV": 5.67}, "structure": {"cell": {"a": 6.061, "c": 8.968}, "sites": [["Cs", "1a", 0, 0, 0], ["Ag", "1b", 0, 0, 0.5], ["B", "2d", "1/3", "2/3", 0.2527], ["Cl", "2d", "1/3", "2/3", 0.0457], ["Cl", "6g", 0.0328, 0.3853, 0.3195]], "relaxed_in": "r²SCAN+rVV10", "starting_structure": "a calculated one from the Alexandria database"}, "ground_state": {"method": "r²SCAN+rVV10", "program": "dft", "energy_above_hull_meV_per_atom": 12, "band_gap_eV": 4.6, "magnetic_order": "none"}, "notes_on_the_results": {"notes": ["The gap with spin–orbit coupling is HSE06's, less the 0.02 eV that the coupling takes from the gap in r²SCAN on this structure."], "on_the_method": {"known_error": "In our tests on ten ionic halides to which it gave 4 to 6 eV, HSE06 was 1.1 to 2.6 eV narrower than the measured band gap."}}, "run_times": {"this_property": ["HSE06 single point with band energies (12 atoms, 18 k-points, bands at 2 k-points): 9 s on 16 vCPUs (Intel Xeon).", "r²SCAN single point, 2 runs (12 atoms): 3 s (36 k-points) and 5 s (144 k-points) on 4 vCPUs (AMD EPYC).", "r²SCAN single point with band energies, 2 runs (12 atoms, 36 k-points): 9 s (bands at 19 k-points) and 12 s (bands at 38 k-points) on 4 vCPUs (Intel Xeon).", "r²SCAN+SOC single point with band energies (12 atoms, 36 k-points, with a search for the band edges over many further k-points): 14 s on 16 vCPUs (Intel Xeon).", "Together these used 8.1 vCPU-minutes.", "Of these, the runs added for a study of the band edges with spin–orbit coupling (methods run: r²SCAN, r²SCAN+SOC) used 5.7 vCPU-minutes.", "A calculation may also rest on runs that weren't added for it."]}}